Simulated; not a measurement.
{"formula": "CaAgIn5", "space_group": "P4/mmm", "property": "Bader charges", "method": {"name": "r²SCAN, with Bader's analysis of the density", "program": "our DFT code", "known_error": "In our tests on over 100 crystals, our DFT code's and VASP's mean charges of an element differed by 0.01 e in the median, and by about 0.3 e at most, in perchlorates, where our DFT code's match a calculation with all the electrons."}, "notes": ["Sites are numbered by element in the order of the structure's list, and are given only where an element's atoms differ by 0.05 e or more.", "A Bader charge is not an oxidation state: in a salt it's usually smaller, and in an alloy it also counts how the atoms share the space.", "Our own script averages the atoms' charges, and gives any maximum of the density on a bond between two like atoms of a non-metal or metalloid to those atoms.", "Electrons between the atoms, as in an electride, count as an atom's unless the density has a maximum there."], "structure": {"cell": {"a": 4.834, "c": 7.504}, "sites": [["Ca", "1a", 0, 0, 0], ["Ag", "1b", 0, 0, 0.5], ["In", "1c", 0.5, 0.5, 0], ["In", "4i", 0, 0.5, 0.2919]], "relaxed_in": "r²SCAN", "starting_structure": "a calculated one from the Alexandria database"}, "values": {"mean_charges_e": {"Ca": 1.3, "Ag": -0.56, "In": -0.15}, "charges_of_unlike_sites_e": {"In1": -0.37, "In2": -0.09}, "mean_basin_volumes_Å3": {"Ca": 14.5, "Ag": 22.1, "In": 27.8}}, "ground_state": {"method": "r²SCAN", "program": "our DFT code", "energy_above_hull_meV_per_atom": 26, "magnetic_order": "none"}, "run_times": {"this_property": ["Our DFT code, r²SCAN single point with Bader charges (7 atoms, 500 k-points): 16 s on 4 vCPUs (AMD EPYC)."]}}